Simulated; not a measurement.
{"material": "amorphous Ge₀.₉La₀.₁O₁.₄₂N₀.₃₅ on Si₃Ge", "family": "amorphous insulators on silicon, germanium and other cubic channels", "design": {"channel": "Si3Ge", "host": "Ge", "guest": "La", "share": 0.1, "nitrogen": 0.2}, "what": "one periodic stack of amorphous Ge₀.₉La₀.₁O₁.₄₂N₀.₃₅ and Si₃Ge(001), with two interfaces", "formula": "La5Ge66N19O79Si64", "method": "A stack is periodic, with two abrupt interfaces on Si₃Ge(001), and has no native oxide, interlayer, hydrogen or fixed charge. The insulator has just enough extra anions to take the electrons of the faces' cut bonds. The channel is an unstrained, ordered cell of eight atoms, and not a random alloy. The insulator was melted and quenched between the faces by the learned potential PET-MAD, with every mass set to 25 u, under restraints that keep the channel whole, its back bonds free of anions, the anions apart and the film unpolarised. Then r²SCAN relaxed it for up to about eight steps at one k-point, with the channel's inner planes held, and lined up the two sides by the potentials at their atoms. The insulator's edges are medians over 6 cells of the glass alone, which PET-MAD quenched and r²SCAN relaxed. They are from PBE0 with 1/ε∞ of exact exchange, in one snapshot of PET-MAD's zero-point and 300 K vibrations. The channel's edges are HSE06's at r²SCAN's lattice, with the valence edge raised as spin–orbit coupling raises r²SCAN's. The code is our DFT code, but for the channel's lattice and spin–orbit shift and the glass's ε∞, which are VASP's.", "check_against_measurements": {"summary": "This method failed its check, against internal photoemission from one group on 12 channels and photoemission from seven groups on silicon. Between channels, a change in the insulator's conduction edge over the channel's valence edge was 0.68 eV off (root mean square), where 0.5 was allowed and predicting no change gives 0.70. A change of insulator was 0.69 eV off for electrons, against 0.64, and 0.87 for holes, against 0.92. Without silica, both were about twice as far off as predicting no change. Against internal photoemission, the conduction edges of insulators other than silica lay 0.5 eV too low on silicon, on average, and 0.5 eV too high on germanium. Barriers for holes were 0.7 eV too high on average, and Al₂O₃'s and HfO₂'s on silicon 0.9 to 2.3 eV too high. Nine of the alloy channels weren't compared, SiGe among them. The channel's gap, which the barrier for electrons subtracts, is unchecked, as are the density, the permittivity and the bonds.", "properties": {}}, "caveats": ["The potential feels no long-range field, and it sets where the ions near the interface end up, and so the interface's dipole. Melting eight pairs again in r²SCAN moved their mean barriers by up to 0.7 eV, and the standard errors leave that out.", "A stack has a gap if r²SCAN gives it over 0.3 eV at its one k-point. The others are averaged in, and the mean is unsound if they are the majority.", "By our own rule, a cell is partly crystallised if its cations' strongest Bragg peak is over half a perfect crystal's. Glassy ones have 0.15 to 0.4 of it, and some lie between.", "The hybrid's gaps of these glasses can miss those of real films by about 2 eV either way. Silica's is 9.9 eV against a measured 8.9 (Afanas'ev and Stesmans, 2000)."], "this_stack": {"electron_barrier_ev": 0.965, "hole_barrier_ev": 3.146, "r2scan_gap_at_one_k_point_ev": 0.515}, "mean_of_all_stacks": {"electron_barrier_ev": null, "hole_barrier_ev": null, "percent_with_a_gap": 10.0}, "partly_crystallised": false, "strongest_bragg_peak_of_the_cations": 0.196, "mean_atom_of_the_channel_faces": {"bonds_to_insulator_anions": 2.125, "bonds_to_insulator_cations": 0.125, "bonds_along_the_face": 0.0, "share_with_under_four_bonds": 0.0}, "largest_force_left_ev_angstrom": 0.218, "quench_ps": 14.7, "structure_from_learned_potential": {"lattice_angstrom": [[10.99, 0.0, 0.0], [0.0, 10.99, 0.0], [0.0, 0.0, 33.315]], "sites_fractional": [["Si", 0.9767, 0.9585, 0.4249], ["Si", 0.2735, 0.2812, 0.4173], ["Si", 0.9726, 0.4597, 0.4106], ["Si", 0.2746, 0.7689, 0.4162], ["Si", 0.4608, 0.9833, 0.4198], ["Si", 0.7806, 0.2533, 0.401], ["Si", 0.4877, 0.4728, 0.4151], ["Si", 0.7739, 0.7653, 0.4171], ["Ge", 0.1279, 0.3691, 0.3712], ["Si", 0.3727, 0.1294, 0.3751], ["Ge", 0.1272, 0.874, 0.3736], ["Si", 0.3844, 0.6272, 0.3745], ["Ge", 0.6227, 0.3684, 0.3695], ["Si", 0.8989, 0.1143, 0.367], ["Ge", 0.6135, 0.8717, 0.3787], ["Si", 0.8771, 0.6225, 0.374], ["Si", 0.0057, 0.2493, 0.3277], ["Ge", 0.2498, 0.004, 0.3315], ["Si", 0.9999, 0.7483, 0.3314], ["Ge", 0.2535, 0.5054, 0.3314], ["Si", 0.4958, 0.2445, 0.33], ["Ge", 0.7473, 0.9972, 0.3321], ["Si", 0.5016, 0.7491, 0.3314], ["Ge", 0.7491, 0.5036, 0.3303], ["Si", 0.1236, 0.1264, 0.2886], ["Si", 0.3764, 0.3736, 0.2886], ["Si", 0.1236, 0.6264, 0.2886], ["Si", 0.3764, 0.8736, 0.2886], ["Si", 0.6236, 0.1264, 0.2886], ["Si", 0.8764, 0.3736, 0.2886], ["Si", 0.6236, 0.6264, 0.2886], ["Si", 0.8764, 0.8736, 0.2886], ["Si", 0.9986, 0.0014, 0.2483], ["Si", 0.2514, 0.2486, 0.2483], ["Si", 0.9986, 0.5014, 0.2483], ["Si", 0.2514, 0.7486, 0.2483], ["Si", 0.4986, 0.0014, 0.2483], ["Si", 0.7514, 0.2486, 0.2483], ["Si", 0.4986, 0.5014, 0.2483], ["Si", 0.7514, 0.7486, 0.2483], ["Ge", 0.1236, 0.3736, 0.2071], ["Si", 0.3764, 0.1264, 0.2071], ["Ge", 0.1236, 0.8736, 0.2071], ["Si", 0.3764, 0.6264, 0.2071], ["Ge", 0.6236, 0.3736, 0.2071], ["Si", 0.8764, 0.1264, 0.2071], ["Ge", 0.6236, 0.8736, 0.2071], ["Si", 0.8764, 0.6264, 0.2071], ["Si", 0.9986, 0.2486, 0.1649], ["Ge", 0.2514, 0.0014, 0.1649], ["Si", 0.9986, 0.7486, 0.1649], ["Ge", 0.2514, 0.5014, 0.1649], ["Si", 0.4986, 0.2486, 0.1649], ["Ge", 0.7514, 0.0014, 0.1649], ["Si", 0.4986, 0.7486, 0.1649], ["Ge", 0.7514, 0.5014, 0.1649], ["Si", 0.1236, 0.1264, 0.1237], ["Si", 0.3764, 0.3736, 0.1237], ["Si", 0.1236, 0.6264, 0.1237], ["Si", 0.3764, 0.8736, 0.1237], ["Si", 0.6236, 0.1264, 0.1237], ["Si", 0.8764, 0.3736, 0.1237], ["Si", 0.6236, 0.6264, 0.1237], ["Si", 0.8764, 0.8736, 0.1237], ["Si", 0.9936, 0.0067, 0.0807], ["Si", 0.2425, 0.2535, 0.0842], ["Si", 0.9994, 0.5096, 0.0805], ["Si", 0.2543, 0.7419, 0.0819], ["Si", 0.4981, 0.0019, 0.0863], ["Si", 0.7564, 0.2465, 0.0821], ["Si", 0.4997, 0.502, 0.083], ["Si", 0.7466, 0.754, 0.0839], ["Ge", 0.1212, 0.3744, 0.0395], ["Si", 0.3797, 0.1338, 0.0486], ["Ge", 0.129, 0.8786, 0.0445], ["Si", 0.3823, 0.6184, 0.0378], ["Ge", 0.628, 0.3757, 0.0438], ["Si", 0.8752, 0.1335, 0.0343], ["Ge", 0.6172, 0.878, 0.0443], ["Si", 0.8681, 0.6428, 0.0395], ["Si", 0.9811, 0.284, 0.992], ["Ge", 0.2827, 0.9865, 0.008], ["Si", 0.042, 0.7817, 0.9891], ["Ge", 0.2895, 0.4508, 0.9962], ["Si", 0.5002, 0.2477, 0.0066], ["Ge", 0.702, 0.0304, 0.998], ["Si", 0.4901, 0.7679, 0.0001], ["Ge", 0.7655, 0.4919, 0.0017], ["Ge", 0.1698, 0.6195, 0.9343], ["N", 0.9182, 0.828, 0.7508], ["O", 0.0697, 0.2499, 0.9538], ["O", 0.4485, 0.4165, 0.5191], ["O", 0.1881, 0.6254, 0.6804], ["Ge", 0.6805, 0.7013, 0.507], ["O", 0.3783, 0.4885, 0.6472], ["O", 0.6892, 0.9612, 0.7207], ["Ge", 0.8628, 0.0503, 0.6381], ["O", 0.7192, 0.5392, 0.9517], ["Ge", 0.2235, 0.5176, 0.6403], ["O", 0.58, 0.1437, 0.9829], ["Ge", 0.8424, 0.6938, 0.7367], ["O", 0.4019, 0.3341, 0.9835], ["O", 0.8837, 0.5265, 0.6539], ["O", 0.9957, 0.544, 0.8239], ["O", 0.8112, 0.9735, 0.5954], ["O", 0.6296, 0.7477, 0.7552], ["O", 0.9171, 0.3492, 0.5966], ["O", 0.7121, 0.1563, 0.4302], ["Ge", 0.1352, 0.5792, 0.4814], ["La", 0.6353, 0.1125, 0.8974], ["Ge", 0.2725, 0.2933, 0.764], ["Ge", 0.9314, 0.3305, 0.8563], ["O", 0.8996, 0.0956, 0.7346], ["O", 0.5796, 0.5206, 0.452], ["O", 0.2316, 0.2335, 0.8114], ["N", 0.356, 0.8834, 0.4374], ["O", 0.9408, 0.1699, 0.5349], ["O", 0.6504, 0.6188, 0.6221], ["O", 0.9831, 0.5721, 0.7395], ["O", 0.6631, 0.2992, 0.9212], ["O", 0.8987, 0.9349, 0.6717], ["N", 0.1794, 0.4224, 0.7428], ["O", 0.1517, 0.2673, 0.5749], ["Ge", 0.9216, 0.862, 0.5813], ["O", 0.2374, 0.0171, 0.9581], ["O", 0.4397, 0.6201, 0.5733], ["Ge", 0.5029, 0.3955, 0.801], ["O", 0.5123, 0.9168, 0.8844], ["La", 0.3475, 0.9191, 0.5124], ["O", 0.3473, 0.9215, 0.8098], ["O", 0.765, 0.1564, 0.6603], ["N", 0.8908, 0.3349, 0.801], ["N", 0.944, 0.3126, 0.6945], ["O", 0.1935, 0.5752, 0.5935], ["Ge", 0.8656, 0.0541, 0.8424], ["O", 0.3855, 0.8694, 0.9932], ["N", 0.6634, 0.5506, 0.5301], ["O", 0.5668, 0.3987, 0.5938], ["O", 0.5605, 0.8086, 0.4975], ["Ge", 0.8483, 0.947, 0.7227], ["O", 0.721, 0.7953, 0.55], ["O", 0.741, 0.1081, 0.8116], ["N", 0.7253, 0.0366, 0.5071], ["O", 0.2185, 0.6734, 0.4489], ["O", 0.7784, 0.962, 0.8726], ["Ge", 0.145, 0.5799, 0.7316], ["O", 0.2152, 0.0768, 0.6537], ["O", 0.9999, 0.0329, 0.8195], ["O", 0.3391, 0.2088, 0.525], ["N", 0.2026, 0.1948, 0.7259], ["Ge", 0.6326, 0.9222, 0.5329], ["N", 0.8693, 0.379, 0.9756], ["N", 0.3827, 0.3787, 0.4375], ["O", 0.2062, 0.721, 0.7454], ["La", 0.6871, 0.7892, 0.9076], ["O", 0.0352, 0.8439, 0.4524], ["Ge", 0.8007, 0.6503, 0.6379], ["Ge", 0.6395, 0.1413, 0.4758], ["Ge", 0.821, 0.2087, 0.7073], ["O", 0.5648, 0.7284, 0.9622], ["O", 0.4265, 0.7302, 0.7011], ["Ge", 0.2804, 0.7859, 0.6974], ["O", 0.0279, 0.6568, 0.5112], ["N", 0.7968, 0.7268, 0.4686], ["O", 0.866, 0.3599, 0.4217], ["Ge", 0.0012, 0.2236, 0.5791], ["La", 0.1381, 0.9008, 0.7939], ["N", 0.771, 0.5757, 0.7683], ["Ge", 0.5316, 0.2491, 0.7181], ["Ge", 0.7431, 0.254, 0.791], ["N", 0.4377, 0.3006, 0.7617], ["O", 0.2589, 0.0263, 0.5772], ["O", 0.0369, 0.4913, 0.4527], ["O", 0.4478, 0.1149, 0.7024], ["La", 0.5598, 0.5823, 0.7051], ["O", 0.5037, 0.0609, 0.4623], ["N", 0.1252, 0.3924, 0.654], ["O", 0.3794, 0.238, 0.6147], ["O", 0.505, 0.9803, 0.5539], ["Ge", 0.2007, 0.8951, 0.9261], ["Ge", 0.1583, 0.3357, 0.9191], ["O", 0.8919, 0.7196, 0.6027], ["O", 0.2787, 0.2453, 0.902], ["Ge", 0.6406, 0.6539, 0.8022], ["Ge", 0.3175, 0.3508, 0.4934], ["Ge", 0.2911, 0.079, 0.6999], ["O", 0.9543, 0.062, 0.4601], ["O", 0.2698, 0.8311, 0.6454], ["Ge", 0.2903, 0.1882, 0.5742], ["N", 0.6922, 0.2538, 0.7389], ["O", 0.9936, 0.1277, 0.6212], ["Ge", 0.5803, 0.5497, 0.5787], ["Ge", 0.3871, 0.9649, 0.8569], ["O", 0.9051, 0.7443, 0.0039], ["O", 0.6506, 0.2893, 0.4952], ["O", 0.7189, 0.976, 0.9493], ["O", 0.2137, 0.2547, 0.4616], ["Ge", 0.959, 0.3921, 0.6454], ["N", 0.2313, 0.4887, 0.5136], ["O", 0.0513, 0.8568, 0.9465], ["O", 0.4034, 0.3903, 0.8423], ["N", 0.2307, 0.469, 0.9435], ["O", 0.8728, 0.1901, 0.8739], ["Ge", 0.7749, 0.4038, 0.9284], ["O", 0.0824, 0.7726, 0.8412], ["O", 0.2368, 0.96, 0.88], ["O", 0.0814, 0.3472, 0.873], ["O", 0.8483, 0.4388, 0.8836], ["O", 0.0509, 0.595, 0.9022], ["N", 0.5535, 0.3566, 0.6791], ["O", 0.2613, 0.934, 0.7213], ["Ge", 0.4703, 0.3564, 0.6336], ["Ge", 0.8922, 0.0415, 0.5086], ["O", 0.2647, 0.7458, 0.9242], ["Ge", 0.2928, 0.6002, 0.5517], ["O", 0.6374, 0.3357, 0.8207], ["Ge", 0.9041, 0.4947, 0.785], ["Ge", 0.5578, 0.9001, 0.7466], ["Ge", 0.5889, 0.4358, 0.4975], ["O", 0.0601, 0.8912, 0.606], ["O", 0.2678, 0.745, 0.5334], ["Ge", 0.3311, 0.2496, 0.8528], ["Ge", 0.1968, 0.9523, 0.6211], ["Ge", 0.1101, 0.3173, 0.7037], ["O", 0.523, 0.539, 0.7791], ["O", 0.8468, 0.8955, 0.413], ["O", 0.7618, 0.6961, 0.688], ["N", 0.9482, 0.8958, 0.5287], ["O", 0.8397, 0.7037, 0.8733], ["O", 0.1152, 0.6537, 0.9837], ["Ge", 0.9844, 0.6662, 0.8599], ["O", 0.4346, 0.1272, 0.8556], ["Ge", 0.9469, 0.7765, 0.4904]]}, "structure_after_r2scan": {"lattice_angstrom": [[10.99, 0.0, 0.0], [0.0, 10.99, 0.0], [0.0, 0.0, 33.315]], "sites_fractional": [["Si", 0.981, 0.9464, 0.4274], ["Si", 0.2704, 0.2787, 0.4169], ["Si", 0.9704, 0.4606, 0.4108], ["Si", 0.274, 0.7649, 0.4168], ["Si", 0.4588, 0.9815, 0.4199], ["Si", 0.7797, 0.2532, 0.4031], ["Si", 0.4843, 0.4712, 0.4159], ["Si", 0.7741, 0.7633, 0.4177], ["Ge", 0.1254, 0.3694, 0.372], ["Si", 0.3718, 0.1285, 0.3761], ["Ge", 0.1239, 0.8762, 0.3736], ["Si", 0.383, 0.6249, 0.3738], ["Ge", 0.622, 0.368, 0.3699], ["Si", 0.8904, 0.1186, 0.365], ["Ge", 0.6117, 0.8702, 0.3801], ["Si", 0.8756, 0.622, 0.3746], ["Si", 0.0067, 0.2496, 0.3276], ["Ge", 0.2504, 0.0049, 0.3315], ["Si", 0.998, 0.7474, 0.3317], ["Ge", 0.2518, 0.5034, 0.3312], ["Si", 0.4949, 0.2433, 0.3304], ["Ge", 0.7448, 0.9933, 0.3322], ["Si", 0.501, 0.7488, 0.3315], ["Ge", 0.7494, 0.5028, 0.3304], ["Si", 0.1236, 0.1264, 0.2886], ["Si", 0.3764, 0.3736, 0.2886], ["Si", 0.1236, 0.6264, 0.2886], ["Si", 0.3764, 0.8736, 0.2886], ["Si", 0.6236, 0.1264, 0.2886], ["Si", 0.8764, 0.3736, 0.2886], ["Si", 0.6236, 0.6264, 0.2886], ["Si", 0.8764, 0.8736, 0.2886], ["Si", 0.9986, 0.0014, 0.2483], ["Si", 0.2514, 0.2486, 0.2483], ["Si", 0.9986, 0.5014, 0.2483], ["Si", 0.2514, 0.7486, 0.2483], ["Si", 0.4986, 0.0014, 0.2483], ["Si", 0.7514, 0.2486, 0.2483], ["Si", 0.4986, 0.5014, 0.2483], ["Si", 0.7514, 0.7486, 0.2483], ["Ge", 0.1236, 0.3736, 0.2071], ["Si", 0.3764, 0.1264, 0.2071], ["Ge", 0.1236, 0.8736, 0.2071], ["Si", 0.3764, 0.6264, 0.2071], ["Ge", 0.6236, 0.3736, 0.2071], ["Si", 0.8764, 0.1264, 0.2071], ["Ge", 0.6236, 0.8736, 0.2071], ["Si", 0.8764, 0.6264, 0.2071], ["Si", 0.9986, 0.2486, 0.1649], ["Ge", 0.2514, 0.0014, 0.1649], ["Si", 0.9986, 0.7486, 0.1649], ["Ge", 0.2514, 0.5014, 0.1649], ["Si", 0.4986, 0.2486, 0.1649], ["Ge", 0.7514, 0.0014, 0.1649], ["Si", 0.4986, 0.7486, 0.1649], ["Ge", 0.7514, 0.5014, 0.1649], ["Si", 0.1236, 0.1264, 0.1237], ["Si", 0.3764, 0.3736, 0.1237], ["Si", 0.1236, 0.6264, 0.1237], ["Si", 0.3764, 0.8736, 0.1237], ["Si", 0.6236, 0.1264, 0.1237], ["Si", 0.8764, 0.3736, 0.1237], ["Si", 0.6236, 0.6264, 0.1237], ["Si", 0.8764, 0.8736, 0.1237], ["Si", 0.9938, 0.0062, 0.0809], ["Si", 0.243, 0.2518, 0.0839], ["Si", 0.0006, 0.5101, 0.0801], ["Si", 0.2538, 0.7411, 0.082], ["Si", 0.4976, 0.0014, 0.0863], ["Si", 0.7558, 0.2481, 0.0819], ["Si", 0.4999, 0.5011, 0.0829], ["Si", 0.7468, 0.7543, 0.084], ["Ge", 0.1212, 0.3729, 0.039], ["Si", 0.3779, 0.1306, 0.0476], ["Ge", 0.1286, 0.8781, 0.0446], ["Si", 0.3811, 0.6169, 0.0378], ["Ge", 0.6273, 0.3762, 0.0429], ["Si", 0.8749, 0.1325, 0.0343], ["Ge", 0.6155, 0.8762, 0.0443], ["Si", 0.8671, 0.6421, 0.0395], ["Si", 0.9798, 0.2819, 0.9924], ["Ge", 0.2822, 0.9832, 0.0066], ["Si", 0.0407, 0.7799, 0.9898], ["Ge", 0.2899, 0.4491, 0.9961], ["Si", 0.4996, 0.2458, 0.0066], ["Ge", 0.7024, 0.0291, 0.9995], ["Si", 0.4873, 0.7654, 0.0008], ["Ge", 0.7662, 0.4925, 0.0013], ["Ge", 0.1622, 0.615, 0.935], ["N", 0.9094, 0.8193, 0.7528], ["O", 0.0657, 0.2456, 0.9535], ["O", 0.4447, 0.4048, 0.5193], ["O", 0.184, 0.6209, 0.6827], ["Ge", 0.6753, 0.6944, 0.5072], ["O", 0.3729, 0.4817, 0.6479], ["O", 0.6919, 0.9586, 0.7217], ["Ge", 0.8615, 0.0436, 0.6399], ["O", 0.723, 0.5399, 0.9505], ["Ge", 0.2183, 0.5161, 0.6417], ["O", 0.5814, 0.1428, 0.9825], ["Ge", 0.7986, 0.7071, 0.7425], ["O", 0.4018, 0.3324, 0.9829], ["O", 0.8539, 0.5101, 0.655], ["O", 0.999, 0.5451, 0.8239], ["O", 0.8071, 0.9623, 0.5983], ["O", 0.6362, 0.7466, 0.758], ["O", 0.9137, 0.3434, 0.5977], ["O", 0.715, 0.1531, 0.4318], ["Ge", 0.1335, 0.5764, 0.4822], ["La", 0.6331, 0.1089, 0.9009], ["Ge", 0.2702, 0.2833, 0.7648], ["Ge", 0.9341, 0.3264, 0.8558], ["O", 0.8986, 0.0953, 0.7367], ["O", 0.5746, 0.5174, 0.4532], ["O", 0.2284, 0.2225, 0.8119], ["N", 0.3537, 0.8809, 0.4372], ["O", 0.9375, 0.1636, 0.5358], ["O", 0.6391, 0.6175, 0.6223], ["O", 0.9814, 0.5541, 0.7401], ["O", 0.6646, 0.2987, 0.9202], ["O", 0.9052, 0.9336, 0.6743], ["N", 0.1838, 0.4138, 0.7427], ["O", 0.1481, 0.2611, 0.576], ["Ge", 0.9177, 0.8522, 0.5836], ["O", 0.2361, 0.0124, 0.9563], ["O", 0.4327, 0.6142, 0.574], ["Ge", 0.4979, 0.3875, 0.8014], ["O", 0.5118, 0.9117, 0.8861], ["La", 0.3445, 0.9129, 0.5127], ["O", 0.3516, 0.913, 0.8104], ["O", 0.762, 0.1493, 0.6613], ["N", 0.891, 0.3344, 0.801], ["N", 0.9421, 0.3037, 0.694], ["O", 0.1889, 0.5737, 0.5947], ["Ge", 0.8625, 0.0498, 0.843], ["O", 0.3835, 0.8659, 0.991], ["N", 0.6555, 0.5451, 0.5309], ["O", 0.5607, 0.3933, 0.5949], ["O", 0.5578, 0.8038, 0.497], ["Ge", 0.8535, 0.9457, 0.7252], ["O", 0.716, 0.7879, 0.5505], ["O", 0.7383, 0.1085, 0.8125], ["N", 0.723, 0.0305, 0.5077], ["O", 0.2187, 0.6669, 0.4487], ["O", 0.7745, 0.9601, 0.8737], ["Ge", 0.1392, 0.5708, 0.7346], ["O", 0.213, 0.0677, 0.6544], ["O", 0.9923, 0.0197, 0.8179], ["O", 0.3314, 0.2005, 0.5252], ["N", 0.2018, 0.1889, 0.7254], ["Ge", 0.6298, 0.9157, 0.5331], ["N", 0.8689, 0.3777, 0.9756], ["N", 0.3784, 0.3769, 0.437], ["O", 0.2005, 0.7124, 0.7482], ["La", 0.6876, 0.7846, 0.9107], ["O", 0.0336, 0.8307, 0.4547], ["Ge", 0.7881, 0.6456, 0.6404], ["Ge", 0.6385, 0.1365, 0.4766], ["Ge", 0.8179, 0.2047, 0.7082], ["O", 0.5632, 0.7243, 0.963], ["O", 0.4199, 0.7195, 0.7037], ["Ge", 0.2735, 0.7756, 0.6996], ["O", 0.0252, 0.6491, 0.5134], ["N", 0.7933, 0.7217, 0.4693], ["O", 0.8644, 0.3601, 0.4228], ["Ge", 0.9973, 0.2182, 0.5803], ["La", 0.1395, 0.8865, 0.8001], ["N", 0.7651, 0.5707, 0.7719], ["Ge", 0.5282, 0.238, 0.7194], ["Ge", 0.7436, 0.2544, 0.7919], ["N", 0.4358, 0.2881, 0.763], ["O", 0.2535, 0.0172, 0.5778], ["O", 0.0337, 0.4923, 0.453], ["O", 0.4456, 0.1014, 0.7041], ["La", 0.5476, 0.5685, 0.704], ["O", 0.5031, 0.0567, 0.4626], ["N", 0.1174, 0.3937, 0.6551], ["O", 0.3745, 0.2289, 0.6148], ["O", 0.5018, 0.9738, 0.5539], ["Ge", 0.196, 0.8894, 0.9252], ["Ge", 0.1554, 0.3326, 0.9197], ["O", 0.8853, 0.7104, 0.6057], ["O", 0.2751, 0.2397, 0.9028], ["Ge", 0.6322, 0.6346, 0.8059], ["Ge", 0.3119, 0.3448, 0.4938], ["Ge", 0.2867, 0.0686, 0.7011], ["O", 0.9568, 0.0517, 0.4619], ["O", 0.2679, 0.8229, 0.6473], ["Ge", 0.2846, 0.179, 0.5746], ["N", 0.6893, 0.25, 0.7395], ["O", 0.9917, 0.1169, 0.6209], ["Ge", 0.5733, 0.5443, 0.5795], ["Ge", 0.3888, 0.9589, 0.8578], ["O", 0.9025, 0.7424, 0.0032], ["O", 0.6514, 0.2856, 0.4951], ["O", 0.7179, 0.9719, 0.9508], ["O", 0.2097, 0.2519, 0.4614], ["Ge", 0.9515, 0.3898, 0.6466], ["N", 0.2288, 0.4836, 0.5139], ["O", 0.0476, 0.8536, 0.9468], ["O", 0.3973, 0.3832, 0.8422], ["N", 0.2273, 0.4662, 0.9433], ["O", 0.8795, 0.185, 0.8737], ["Ge", 0.7779, 0.4021, 0.9283], ["O", 0.0774, 0.7685, 0.8487], ["O", 0.2355, 0.9544, 0.8788], ["O", 0.0841, 0.3476, 0.8724], ["O", 0.8488, 0.434, 0.8825], ["O", 0.0323, 0.5908, 0.907], ["N", 0.5429, 0.3456, 0.68], ["O", 0.2563, 0.9246, 0.7229], ["Ge", 0.4632, 0.3477, 0.634], ["Ge", 0.89, 0.0337, 0.5101], ["O", 0.2571, 0.7392, 0.9222], ["Ge", 0.2867, 0.5947, 0.5524], ["O", 0.6374, 0.3396, 0.8203], ["Ge", 0.9055, 0.4954, 0.7851], ["Ge", 0.5627, 0.9036, 0.7488], ["Ge", 0.5847, 0.4296, 0.4982], ["O", 0.0588, 0.8775, 0.607], ["O", 0.2639, 0.7381, 0.5323], ["Ge", 0.3264, 0.242, 0.8538], ["Ge", 0.1938, 0.9424, 0.6224], ["Ge", 0.1074, 0.3121, 0.7041], ["O", 0.5146, 0.5302, 0.7777], ["O", 0.8492, 0.8922, 0.4138], ["O", 0.7419, 0.6924, 0.6893], ["N", 0.9421, 0.887, 0.5306], ["O", 0.8259, 0.6946, 0.8695], ["O", 0.1158, 0.6529, 0.9848], ["Ge", 0.9753, 0.658, 0.8624], ["O", 0.4329, 0.1218, 0.8563], ["Ge", 0.9422, 0.7672, 0.4925]]}, "definitions": "The barrier for holes is the channel's valence edge less the insulator's, and that for electrons is the insulator's conduction edge less the channel's. By our own rule, the glass's valence edge passes over one filled level for every 20 anions, which in oxides usually puts it 0.2 to 0.7 eV under the highest, and with nitrogen can put it further. Its conduction edge passes over up to as many empty levels that are spread over fewer than ten atoms.", "notes_on_the_results": {"why_null": "Most of this design's stacks have no gap, so charge can cross their interfaces and pin the line-up. The mean barriers are left null, as are those of each stack with no gap."}, "run_times": ["r²SCAN and HSE06 on the channel's crystal in our DFT code (8 atoms): 120 s on 16 vCPUs (Intel Xeon).", "melt, quench and vibrations of the glass with PET-MAD, 6 runs (111 atoms): 2,369 to 2,764 s each on 4 vCPUs (AMD EPYC).", "r²SCAN relaxation of the glass in our DFT code, 6 runs (111 atoms): 261 to 869 s each on 16 vCPUs (AMD EPYC, Intel Xeon).", "levels of the glass in our DFT code, once with HSE06 and twice with dielectric-dependent PBE0, 6 runs (111 atoms): 520 to 758 s each on 16 vCPUs (AMD EPYC, Intel Xeon).", "melt and quench of the insulator on the channel with PET-MAD, 10 runs (233 atoms): 593 to 1,568 s each on 16 vCPUs (AMD EPYC, Intel Xeon).", "r²SCAN relaxation of the stack in our DFT code, 10 runs (233 atoms): 239 to 787 s each on 16 vCPUs (AMD EPYC, Intel Xeon)."]}